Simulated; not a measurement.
{"formula": "NaGaO2", "space_group": "Pna2_1", "property": "doping limits", "method": {"name": "r²SCAN supercells of the charged native defects, at one k-point, corrected for their size, and set against HSE06's band edges", "program": "VASP 6.6.1, with our DFT code for the band edges and the permittivity, and pydefect 0.10.1 for the correction", "known_error": "Where two crystals' limits differed by 0.75 eV or more, the one with the lower value had reached the higher measured carrier density in 26 of 26 p-type pairs, mostly against three oxides, and 36 of 47 n-type ones, and in wide gaps the limits can be too hopeful by 0.7 eV or more."}, "notes": ["The limits are from vacancies of Na, Ga and O; interstitial Na, Ga and O; the antisites O on Na, O on Ga, Na on O, Ga on O, Ga on Na and Na on Ga. Net charges are in brackets, with any spin. With its electrons paired, each is taken at its usual charges, or, if it has none, at growing charges of both signs, up to one that is too great for it, and beyond 4 only as far as its ions' full charges lead. Unpaired electrons are tried where one of those states has a level for them. A listed state needn't be the defect's stable one anywhere in the gap, and at a high charge may include carriers that the host traps beside it. The supercell has 64 atoms, and its images lie 10.5 Å apart. There, at one mean-value k-point, away from Γ, VASP relaxed 87 defect structures with PBEsol, and then, with r²SCAN, each defect's best at each charge that it held. A relaxation stops, often at its first step in the second functional, once it is predicted to gain under 4 meV more in the first or 8 meV in the second, and that gain is counted. One that runs out of steps may have up to 50 meV left. The size correction (after Kumagai and Oba) uses a static permittivity of 5.3 to 6.8 by axis.", "A limit is the Fermi level at which the first of these native defects costs nothing, and says nothing of whether a dopant dissolves or is shallow.", "The remaining notes are on the crystal's structure and ground state.", "The gap in r²SCAN is typically 20 to 30% too narrow, by our tests."], "caution": "Some of these results are doubtful; see the notes after them.", "structure": {"cell": {"a": 5.516, "b": 7.189, "c": 5.284}, "sites": [["Na", "4a", 0.0673, 0.1225, 0], ["Ga", "4a", 0.0639, 0.6262, 0.0159], ["O", "4a", 0.0398, 0.5888, 0.3617], ["O", "4a", 0.1124, 0.1632, 0.4353]], "relaxed_in": "r²SCAN", "starting_structure": "a measured one from the Crystallography Open Database"}, "values": {"host_band_gap_eV": 4.66, "p_type_limit_above_valence_band_eV": 1.08, "n_type_limit_below_conduction_band_eV": -1.04, "growth_for_these_limits": "the best for each doping", "are_only_lower_bounds": true}, "ground_state": {"method": "r²SCAN", "program": "our DFT code", "energy_above_hull_meV_per_atom": 0, "magnetic_order": "none"}, "notes_on_the_results": {"notes": ["Aligned by the mean electrostatic potential, HSE06's valence-band top lies 0.76 eV below r²SCAN's, and its conduction-band bottom 0.34 eV above r²SCAN's, whose gap is 3.56 eV with the supercell's settings. The chemical potentials are bounded by the crystal's competing phases, calculated in our DFT code with r²SCAN at 0 K, and by O₂ at 1000 K and 1 bar, with free energies from CODATA and the NIST-JANAF tables. Any lower form of its own formula is ignored.", "p-type limit: 1.08 eV, counted from the valence-band top into the gap. With the Fermi level there, Ga on Na (2+) and interstitial Na (+) cost nothing. This is in the growth that favours p-type doping most, with chemical potentials, counted from the elements at 0 K, of −2.10 eV for Na, −3.94 eV for Ga and −1.10 eV for O, in equilibrium with O₂ gas at 1000 K and 1 bar.", "In that growth, with the Fermi level at the valence-band top, the formation energies, in the order in which the donors would pin it, are −2.15 eV for Ga on Na (2+), −1.08 eV for interstitial Na (+), −1.45 eV for Na on O (3+), −0.89 eV for the O vacancy (2+), −0.65 eV for interstitial Ga (3+), 0.53 eV for Na on O (2+, spin 1/2), 1.88 eV for Ga on O (4+, spin 1/2), 1.42 eV for Ga on O (3+), 2.81 eV for Ga on O (5+), 1.62 eV for interstitial Ga (2+, spin 1/2), 1.22 eV for Ga on Na (+, spin 1/2), 1.44 eV for the O vacancy (+, spin 1/2), 4.21 eV for Ga on O (2+, spin 1/2), 2.11 eV for Na on O (+), 4.31 eV for O on Na (2+, spin 1/2), 4.74 eV for O on Ga (2+, spin 1/2), 3.74 eV for O on Na (+), 3.77 eV for interstitial Ga (+), 5.10 eV for O on Ga (+, spin 1) and 6.94 eV for Ga on O (+). Where a defect costs more at a greater charge, by these energies it never takes that charge with the Fermi level in the gap. For a lower form of Ga on O (5+) there is only a rough estimate from PBEsol, by which it would pin the Fermi level later. Ga on Na (2+) has 4 O at 1.90 to 1.94 Å, where Na had 4 O at 2.28 to 2.33 Å.", "n-type limit: −1.04 eV, counted from the conduction-band bottom into the gap, and so inside the band. Only with the Fermi level there would the Na vacancy (−) and Na on Ga (2−) cost nothing. This is in the growth that favours n-type doping most, with chemical potentials, counted from the elements at 0 K, of −0.53 eV for Na, −0.10 eV for Ga and −3.81 eV for O, in equilibrium with solid NaGa₄ from the Materials Project.", "In that growth, with the Fermi level at the conduction-band bottom, the formation energies, in the order in which the acceptors would pin it, are 1.04 eV for the Na vacancy (−), 2.08 eV for Na on Ga (2−), 2.81 eV for interstitial O (2−), 4.56 eV for O on Na (3−), 5.46 eV for the Ga vacancy (3−), 4.38 eV for Ga on O (2−, spin 1/2), 6.70 eV for Ga on O (3−), 5.17 eV for O on Na (2−, spin 1/2), 6.13 eV for the Ga vacancy (2−, spin 1/2), 9.35 eV for O on Ga (3−), 3.74 eV for Ga on O (−), 3.89 eV for interstitial O (−, spin 1/2), 4.00 eV for Na on Ga (−, spin 1/2), 10.22 eV for O on Ga (2−, spin 1/2), 6.33 eV for O on Na (−) and 11.35 eV for O on Ga (−). Where a defect costs more at a greater charge, by these energies it never takes that charge with the Fermi level in the gap. For O on Ga (5−) there is only a rough estimate from PBEsol, by which it would pin the Fermi level later. Around the Na vacancy (−), its 4 nearest O (at first 2.28 to 2.33 Å away) move about 0.15 Å outwards.", "HSE06 often falls short in a gap this wide. DD-RSH-CAM, a hybrid whose exact exchange follows the crystal's screening in r²SCAN, puts the band edges 7.0 eV apart, by our DFT code and without spin–orbit coupling. In oxides that is often 0.5 eV or more too wide. With its edges in place of HSE06's, the same defects would give a p-type limit of 2.78 eV and an n-type limit of −0.44 eV. That can't be trusted across so large a difference, but the limits from HSE06 are probably too hopeful.", "O on Na (3+) and O on Ga (3+) are left out, since each doesn't hold that charge here, and takes electrons from the valence band or from distant atoms. Na on O (−) is left out, since it doesn't hold that charge here, and gives electrons to the conduction band or to distant atoms. Whether a defect holds a charge was tested only in PBEsol or r²SCAN, so a state that is left out might be held with the Fermi level between r²SCAN's band edge and HSE06's. The n-type limit lies beyond r²SCAN's own band edge, so such a state could pin the Fermi level sooner. A hole or an electron in a wide orbital that is made of a band's own states is taken to move with that band's edge from r²SCAN to HSE06. The formation energies above include that change, which is 0.76 eV for O on Na (2+, spin 1/2) and 0.69 eV for Ga on O (3−). Far inside a band, a charge state that wasn't calculated can form first. So may one that the defect doesn't hold at the band's edge. Such a limit can therefore be too hopeful, by up to about 1 eV."]}, "run_times": {"this_property": ["Our DFT code, r²SCAN single point (16 atoms, 48 k-points): 7 s on 4 vCPUs (AMD EPYC).", "Our DFT code, HSE06 single point with band energies (16 atoms, 36 k-points, bands at 1 k-point): 28 s on 16 vCPUs (Intel Xeon).", "Our DFT code, r²SCAN single point with band energies (16 atoms, 96 k-points, bands at 4 k-points): 17 s on 4 vCPUs (Intel Xeon 6975P-C).", "Our DFT code, r²SCAN DFPT Γ-point phonons, permittivity and Born charges with their ground state (16 atoms, 48 k-points, further k-points of its own for the field's response): 1.7 min on 4 vCPUs (Intel Xeon 6975P-C).", "pydefect, finite-size charge corrections, 125 runs: 2 to 4 s each on 4 vCPUs, summing to 4.4 min.", "Our DFT code, r²SCAN DFPT permittivity and Born charges with their ground state (16 atoms, 48 k-points, further k-points of its own for the field's response): 19 s on 16 vCPUs (Intel Xeon).", "Our DFT code, RPA@r²SCAN dielectric matrix at one q-point with its ground state (16 atoms, 2 k-points, 874 empty bands, 150 eV screening cutoff): 11 s on 16 vCPUs (AMD EPYC).", "Our DFT code, DD-RSH-CAM single point (16 atoms, 36 k-points): 54 s on 16 vCPUs (AMD EPYC).", "Our DFT code, DD-RSH-CAM's screened stand-in single point with band energies (16 atoms, 36 k-points, bands at 1 k-point): 53 s on 16 vCPUs (AMD EPYC).", "Its runs, timed or not, include those on the perfect crystal, and any on an element, but not those behind its hull of competing phases."]}}